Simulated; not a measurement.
{"formula": "CoMn(PO4)2", "space_group": "P1", "property": "orbital make-up of the electronic states", "method": {"name": "r²SCAN+U (U = 2.3 eV on Co and 1.7 eV on Mn), with Löwdin's projections of the states", "program": "our DFT code", "known_error": "In our tests on eleven compounds of Cr to Ni, VASP's U, which acts on other orbitals than our DFT code's, gave the d states 1 to 9 points more of the valence edge, in one made the lowest empty state another band's, and moved the d states' centre up by up to 0.4 eV and the anion's p down by up to 0.6 in the five where those were compared, while another choice of orbitals often changes a share by 10 to 60% of itself."}, "notes": ["Our DFT code projects the states on free atoms' orbitals, made orthogonal by Löwdin's method, and our own script averages over energy, so counts and shares are approximate.", "A shell's centre is the mean energy of the middle 80% of its filled states, over all its element's atoms, and its marks are the means around their 10% and 90% points. Its count includes its share of the bonds, so a formally empty shell has one too.", "What a shell has below the lowest energy that is counted, as in the 2s bands of N, O and F, is left out, so its count can be short.", "Energies are from the valence-band top, and states are counted down to −12 eV. A shell may have gaps between its marks, so its centre is a mean and needn't be a level. Weight in a distant band can pull a mark far out, and the centre too.", "The U lowers the filled states of the shell that it acts on and raises the empty ones, so these figures depend on its size.", "The shares of the highest filled and the lowest empty state are means over any states that are degenerate with them. Those within 0.3 eV can differ, since a flatter band nearby can outweigh that state.", "The rest of the states lies in shells that aren't named, such as most elements' outer s, or in no orbital, as between the atoms. Most metals' empty p shells aren't projected on, so their neighbours' counts and shares take in part of that weight.", "The remaining notes are on the crystal's structure and ground state.", "In our tests on oxides, the gap in r²SCAN with a U missed measured ones by 0.5 eV on average, and was about as often too wide as too narrow.", "r²SCAN+U can choose the wrong magnetic order, or give one to a crystal that really has none.", "With a U, an order of the d orbitals can distort a crystal far more than it really does."], "caution": "The crystal's structure or ground state is in some doubt; see the notes after the results.", "structure": {"cell": {"a": 8.272, "b": 8.354, "c": 8.419, "alpha": 119.37, "beta": 90.67, "gamma": 118.82}, "sites": [["Co", "1a", 0, 0, 0], ["Co", "1a", 0.1397, 0.7131, 0.8568], ["Co", "1a", 0.6463, 0.7164, 0.362], ["Mn", "1a", 0.2854, 0.4302, 0.7184], ["Mn", "1a", 0.5013, 0.9977, 0.4996], ["Mn", "1a", 0.781, 0.4257, 0.2148], ["P", "1a", 0.1062, 0.9318, 0.6121], ["P", "1a", 0.1877, 0.5095, 0.1108], ["P", "1a", 0.3913, 0.2144, 0.3206], ["P", "1a", 0.5953, 0.9136, 0.8108], ["P", "1a", 0.6835, 0.4969, 0.8945], ["P", "1a", 0.8941, 0.2141, 0.4017], ["O", "1a", 0.0258, 0.5366, 0.1668], ["O", "1a", 0.0565, 0.3908, 0.6029], ["O", "1a", 0.0969, 0.891, 0.7723], ["O", "1a", 0.1561, 0.1641, 0.6911], ["O", "1a", 0.1593, 0.2954, 0.0569], ["O", "1a", 0.2079, 0.5454, 0.9438], ["O", "1a", 0.2294, 0.0321, 0.124], ["O", "1a", 0.262, 0.8985, 0.535], ["O", "1a", 0.3229, 0.3284, 0.4808], ["O", "1a", 0.3905, 0.6959, 0.2748], ["O", "1a", 0.393, 0.7248, 0.7846], ["O", "1a", 0.4638, 0.0952, 0.3583], ["O", "1a", 0.5272, 0.5343, 0.8586], ["O", "1a", 0.5547, 0.4017, 0.3101], ["O", "1a", 0.5804, 0.8838, 0.6117], ["O", "1a", 0.6207, 0.1226, 0.9683], ["O", "1a", 0.6388, 0.2713, 0.7343], ["O", "1a", 0.6904, 0.5248, 0.0914], ["O", "1a", 0.7279, 0.0357, 0.4237], ["O", "1a", 0.7596, 0.887, 0.8424], ["O", "1a", 0.8383, 0.3477, 0.3714], ["O", "1a", 0.8829, 0.6721, 0.9109], ["O", "1a", 0.9074, 0.7692, 0.4546], ["O", "1a", 0.9497, 0.0843, 0.2428]], "relaxed_in": "r²SCAN+U (U = 2.3 eV on Co and 1.7 eV on Mn)", "starting_structure": "a calculated one from the Materials Project"}, "values": {"filled_shells": {"Co 3d": {"electrons_per_atom": 7.0, "centre_eV": -3.85, "lower_mark_eV": -7.4, "upper_mark_eV": -1.2}, "Mn 3d": {"electrons_per_atom": 4.8, "centre_eV": -4.75, "lower_mark_eV": -7.6, "upper_mark_eV": -1.7}, "P 3p": {"electrons_per_atom": 1.0, "centre_eV": -6.08, "lower_mark_eV": -7.8, "upper_mark_eV": -3.1}, "O 2p": {"electrons_per_atom": 5.1, "centre_eV": -3.92, "lower_mark_eV": -7.9, "upper_mark_eV": -1.3}}, "shares_within_0.3_eV_of_the_valence_band_top_percent": {"O 2p": 47, "Mn 3d": 44, "P 3p": 1, "Co 3d": 1, "the rest": 7}, "shares_within_0.3_eV_of_the_conduction_band_bottom_percent": {"Co 3d": 63, "O 2p": 18, "Mn 3d": 13, "P 3p": 1, "the rest": 4}, "shares_of_the_highest_filled_state_percent": {"O 2p": 51, "Mn 3d": 41, "Co 3d": 1, "P 3p": 1, "the rest": 6}, "shares_of_the_lowest_empty_state_percent": {"Mn 3d": 49, "O 2p": 21, "Co 3d": 18, "P 3p": 3, "the rest": 10}, "other_spins_edge_below_the_valence_band_top_eV": 0.8, "other_spins_edge_above_the_conduction_band_bottom_eV": 0.3, "top_and_bottom_have_opposite_spins": false}, "ground_state": {"method": "r²SCAN+U", "program": "our DFT code", "energy_above_hull_meV_per_atom": 34, "magnetic_order": "ferrimagnetic", "kind_of_order_is_decided_in_this_method": false}, "notes_on_the_results": {"notes": ["The remaining notes are on the crystal's structure and ground state.", "The crystal's relaxation began in space group R3 with 36 atoms in the primitive cell, and didn't keep that symmetry.", "The magnetic order is undecided, since the lowest states are too close to rank with confidence.", "The electrons with a U may settle in several states, and this is the lowest that a search found in this cell."]}, "run_times": {"this_property": ["Our DFT code, r²SCAN+U single point with density of states (36 atoms, 5×5×5 k-mesh, 576-point k-mesh for the density of states, spin-polarised): 20 min on 16 vCPUs (Intel Xeon)."]}}